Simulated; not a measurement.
{"formula": "PuRu3C", "space_group": "Pm-3m", "property": "relaxed structure and formation energy", "method": {"name": "r²SCAN", "program": "dft", "known_error": "On compounds of Pa to Cm in our tests, with or without rVV10, it missed over 50 measured formation enthalpies by 0.07 to 0.08 eV per atom and 147 volumes by 2.2% on average."}, "notes": ["A learned potential took the relaxation's first steps, and DFT finished it. No distortion of lower symmetry was looked for, except any that an order of spins or orbitals brings, so the crystal may be unstable against one.", "The values with spin–orbit coupling rest on a further run, with no atom moved and the spins started along c. All the others leave it out. With Pa to Cm we haven't tested the coupling's effect on the formation energy against measurement, and it can differ much between functionals and between programs.", "The hull is built from a list of measured and predicted phases of these elements, in the same method. Most of those were relaxed by a learned potential and then loosely by DFT, which in a few left the potential's cell as it was.", "In our tests the cohesive energies of 22 transition metals missed by 0.4 eV per atom on average, and a compound carries its elements' errors in proportion.", "In our tests the cohesive energies of Th to Cm missed by up to 1 eV per atom.", "The density takes Pu's mass number as 244.", "The states at the Fermi level are averaged over about 0.1 eV.", "Our list of phases has no other structure of this formula, so none was compared.", "A partly filled 5f shell has several states in r²SCAN, and a calculation can end in one that is up to 0.1 eV per atom above the lowest, with another gap and another ranking of the magnetic orders. In our tests, r²SCAN's volumes for metals with moments on plutonium ran from 6% too small to 10% too large.", "The moments on plutonium are the spins alone, without the orbital moment, which opposes the spin and is usually as large or larger. The real moments on plutonium, and their order, may be quite different, and in many such metals they vanish. With five 5f electrons plutonium's real moment is about 1 μB at most, and with six it is zero, so a larger spin here doesn't mean a larger real moment.", "Plutonium has no stable isotope, so this crystal is radioactive.", "DFT can miss strong correlation in the 5f bands of plutonium, so the real states at the Fermi level may be quite different.", "r²SCAN can give a metal moments that are too large, or that the real one lacks, and can choose the wrong order."], "caution": "Some of these results are doubtful; see the notes after them.", "structure": {"cell": {"a": 4.147}, "sites": [["Pu", "1a", 0, 0, 0], ["Ru", "3c", 0, 0.5, 0.5], ["C", "1b", 0.5, 0.5, 0.5]], "relaxed_in": "r²SCAN", "before_relaxation": {"source": "a calculated one from the Materials Project", "space_group": "Pm-3m", "cell": {"a": 4.167}, "sites": [["Pu", "1a", 0, 0, 0], ["Ru", "3c", 0, 0.5, 0.5], ["C", "1b", 0.5, 0.5, 0.5]]}}, "values": {"formation_energy_eV_per_atom": -0.149, "energy_above_hull_meV_per_atom": 0, "cohesive_energy_eV_per_atom": 6.1, "band_gap_eV": 0.0, "states_at_fermi_level_per_eV_per_atom": 0.43, "unenhanced_sommerfeld_coefficient_mJ_per_K2_per_mol_of_atoms": 1.02, "density_g_per_cm3": 13.02, "volume_Å3_per_atom": 14.27, "magnetic_order": "antiferromagnetic", "kind_of_order_is_decided_in_this_method": false, "net_moment_μB_per_formula_unit": 0.0, "formation_energy_with_spin_orbit_eV_per_atom": -0.202, "band_gap_with_spin_orbit_eV": 0.0, "states_at_fermi_level_with_spin_orbit_per_eV_per_atom": 0.35, "dimensions_of_bonding": 3, "is_polar": false, "nearest_neighbours_Å": {"Ru–C": 2.07, "Pu–Ru": 2.93}, "neighbours": {"Pu": "12 Ru at 2.93 Å [cuboctahedron]", "Ru": "2 C at 2.07 Å (180° apart), 4 Pu at 2.93 Å and 8 Ru at 2.93 Å", "C": "6 Ru at 2.07 Å [CRu₆ octahedron]"}, "lowest_mixture_of_other_formulas": [{"formula": "Ru", "share_of_atoms": 0.4}, {"formula": "PuC2", "space_group": "C2/m", "share_of_atoms": 0.3, "formation_energy_eV_per_atom": -0.261, "structure_is_from": "the Materials Project"}, {"formula": "PuRu2", "space_group": "P6_3/mmc", "share_of_atoms": 0.3, "formation_energy_eV_per_atom": -0.218, "structure_is_by_analogy": true}], "energy_above_that_mixture_meV_per_atom": -6}, "notes_on_the_results": {"notes": ["The formation energy is relative to distorted δ-Pu (not its usual form, antiferromagnetic in r²SCAN, unlike the real metal), hcp Ru and graphite.", "The PuRu₂ in the mixture lies 15 meV per atom below a measured form, which is in space group Fd-3m (COD 1522327).", "The relaxed crystal is itself among the listed phases, one from the Materials Project, and the Materials Project or the COD lists a sample in its space group.", "The magnetic order is undecided, since the lowest states are too close to rank with confidence."]}, "run_times": {"relaxation_and_ground_state": ["r²SCAN single point, 8 runs (spin-polarised): from 12 s (5 atoms, 128 k-points) to 67 s (10 atoms, 432 k-points, light settings) on 4 vCPUs (AMD EPYC), summing to 3.5 min.", "r²SCAN single point (10 atoms, 686 k-points, spin-polarised): 30 s on 16 vCPUs (AMD EPYC).", "r²SCAN relaxation (5 atoms, 9×9×9 k-mesh, spin-polarised, 4 steps): 36 s on 4 vCPUs (AMD EPYC).", "r²SCAN relaxation (10 atoms, 686 k-points, spin-polarised, 5 steps): 59 s on 16 vCPUs (AMD EPYC).", "r²SCAN single point with band energies (10 atoms, 686 k-points, bands at 163 k-points, spin-polarised): 51 s on 16 vCPUs (AMD EPYC).", "r²SCAN single point with density of states (10 atoms, 175 k-points, 1,400-point k-mesh for the density of states, spin-polarised): 25 s on 16 vCPUs (AMD EPYC).", "r²SCAN+SOC single point with density of states (10 atoms, 175 k-points, 1,400-point k-mesh for the density of states): 4.0 min on 16 vCPUs (AMD EPYC).", "Together these used 2.1 vCPU-hours."]}}